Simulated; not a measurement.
{"formula": "Cs2Ag2TiTe4", "space_group": "C222", "property": "effective masses", "method": {"name": "r²SCAN+rVV10 without spin–orbit coupling or phonons, as the bare bands' conductivity masses, averaged over each edge's carriers at 300 K", "program": "The DFT code and BoltzTraP2 26.3.1", "known_error": "In our tests against HSE06 with spin–orbit coupling, r²SCAN's mean masses were 8% off for the electrons of 12 semiconductors and 13% off for the holes of nine, which were mostly too light."}, "notes": ["A carrier's mass is the harmonic mean over directions.", "The distance to the next band is the least at one k-point, among the states within 0.1 eV of the edge.", "Coordinates of k are in the reciprocal axes of the conventional cell.", "The remaining notes are on the crystal's structure and ground state.", "r²SCAN+rVV10 puts Cu's and Ag's filled d levels too high, so such a compound's gap is typically 0.6 to 1.1 eV too narrow, and can close."], "structure": {"cell": {"a": 6.501, "b": 15.017, "c": 6.483}, "sites": [["Cs", "4k", 0.25, 0.25, 0.2655], ["Ag", "2a", 0, 0, 0], ["Ag", "2c", 0.5, 0, 0.5], ["Ti", "2b", 0, 0.5, 0], ["Te", "8l", 0.2324, 0.3955, 0.7692]], "relaxed_in": "r²SCAN+rVV10", "starting_structure": "a calculated one, made by putting other elements into a structure from the Materials Project or the Crystallography Open Database and relaxing it with the learned potential PET-OMat"}, "values": {"electron_mass_mₑ": 0.89, "electron_masses_by_direction_mₑ": {"along a": 0.71, "along b": 0.97, "along c": 1.1}, "electron_density_of_states_mass_mₑ": 0.85, "effective_density_of_conduction_states_at_300_K_per_cm3": 2e+19, "conduction_bottom_at": "zone-boundary point k = (0, 1, 0)", "distance_to_the_next_conduction_band_eV": 0.32, "hole_mass_mₑ": 0.74, "hole_masses_by_direction_mₑ": {"along c": 0.66, "along b": 0.77, "along a": 0.81}, "hole_density_of_states_mass_mₑ": 1.1, "effective_density_of_valence_states_at_300_K_per_cm3": 2.7e+19, "valence_top_at": "zone-boundary point k = (0, 0, 0.5)", "distance_to_the_next_valence_band_eV": 0.23}, "ground_state": {"method": "r²SCAN+rVV10", "program": "dft", "energy_above_hull_meV_per_atom": 0, "magnetic_order": "none"}, "run_times": {"this_property": ["r²SCAN+rVV10 single point with band energies, 2 runs (9 atoms, 36 k-points): 42 s (bands at 14 k-points) and 62 s (bands at 42 k-points) on 4 vCPUs (Intel Xeon).", "r²SCAN+rVV10 single point with band energies, 4 runs (9 atoms, 36 k-points): from 26 s (bands at 246 k-points) to 79 s (bands at 320 k-points) on 16 vCPUs, summing to 3.0 min.", "BoltzTraP2, band interpolation and Boltzmann transport (9 atoms, 6 bands, 511 irreducible k-points): 18 s on 4 vCPUs (AMD EPYC).", "Together these used 55 vCPU-minutes."]}}